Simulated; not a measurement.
{"formula": "LuCrO2", "space_group": "P2/c", "property": "magnetic ground state among collinear orders", "method": {"name": "r²SCAN+U (U = 1 eV on Cr)", "program": "dft", "known_error": "On oxides and halides with a U in our tests, it told rightly whether a magnet has a net moment or is an antiferromagnet in 158 of 184, missed measured ordered moments by 0.3 μB on average, and gave an order to 10 of 11 that really have none. Its competing phases and elements may have used any of our builds. Put on one zero, their energies agreed within 0.13 meV per atom in nine of ten, but about one magnetic run in fifty ended in another state."}, "notes": ["The moments are spins alone, and a site's is that within a sphere whose radius is about 0.4 of its atom's shortest bond.", "In our tests on oxides, the gap in r²SCAN with a U missed measured ones by 0.5 eV on average, and was about as often too wide as too narrow."], "caution": "Some of these results are doubtful; see the notes after them.", "values": {"magnetic_order": "antiferromagnetic", "kind_of_order_is_decided_in_this_method": true, "net_moment_μB_per_formula_unit": 0.0, "site_moments_μB": {"Cr": [3.11, -3.11]}, "list_of_orders": [{"order": "the ground state's order (spins opposed in 2/3 of the Cr–Cr pairs at 3.40 Å, 1/3 at 5.88 Å and 1/3 at 6.36 Å)", "energy_meV_per_magnetic_atom": -239}, {"order": "spins opposed in 2/3 of the Cr–Cr pairs at 3.40 Å, 1/3 at 5.88 Å and 2/3 at 6.36 Å", "energy_meV_per_magnetic_atom": -238}, {"order": "spins opposed in 2/3 of the Cr–Cr pairs at 3.40 Å, 2/3 at 5.88 Å and 1/3 at 6.36 Å", "energy_meV_per_magnetic_atom": -207}, {"order": "spins opposed in 2/3 of the Cr–Cr pairs at 3.40 Å, 2/3 at 5.88 Å and 2/3 at 6.36 Å", "energy_meV_per_magnetic_atom": -207}, {"order": "parallel spins", "energy_meV_per_magnetic_atom": 0}]}, "structure": {"cell": {"a": 6.365, "b": 3.387, "c": 5.868, "beta": 107.86}, "sites": [["Lu", "2e", 0, 0.2493, 0.25], ["Cr", "2f", 0.5, 0.719, 0.25], ["O", "4g", 0.1755, 0.2514, 0.6417]], "relaxed_in": "r²SCAN+U (U = 1 eV on Cr)", "starting_structure": "a calculated one from the Alexandria database"}, "ground_state": {"method": "r²SCAN+U", "program": "dft", "energy_above_hull_meV_per_atom": 236}, "notes_on_the_results": {"notes": ["By their coarse meshes of k-points, the list's energies can be several meV off.", "The crystal's relaxation began in space group R-3m with 4 atoms in the primitive cell, and didn't keep that symmetry.", "The lowest calculated mixture of competing phases rests on the fitted energy of Cr, with which that metal's compounds are usually off by 0.1 eV for each of its atoms, and seldom by over 0.3. Alloys and other metal-rich compounds of Cr are left out in r²SCAN+U, and one of them might lower the mixture.", "Spins are opposed in all of the Cr–Cr pairs at 3.29 Å and in all at 3.39 Å. The spins form (010) layers 1.5 to 1.9 Å apart, two up and two down.", "This is the lowest state found from seven collinear starts. The list's distances and energies, per Cr, are from rougher runs with fewer k-points, on the structure relaxed from parallel spins. With the two compared states relaxed and with the full k-points, this state lies 251 meV per Cr below parallel spins. The list leaves out further states, from −87 up. In the list, the states at −207 and 0 are metals.", "By our own fit to the orders' energies, the Cr–Cr pairs at 3.40 Å favour opposed spins, yet this order has 1/3 of them parallel. So a non-collinear order, which this search leaves out, may be lower.", "The electrons with a U may settle in several states, and this is the lowest that a search found in this cell."]}}